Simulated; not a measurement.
{"material": "amorphous SiO₂/largely crystalline HfO₂ with an oxide layer of 75% Ga and 25% Ge", "family": "dipole layers between amorphous silica and largely crystalline hafnia", "design": {"dopant": "Ge", "codopant": "Ga", "share": 75}, "added_cations_1e14_per_cm2": {"Ga": 5.44, "Ge": 1.81}, "method": "Learned potentials made this structure. NEP89 quenched the two films, and PET-MAD relaxed them, and then, with every mass set to 25 u, melted the middle of the stack at 5000 K, held it at 3200 K for 4.5 ps, cooled it to 1400 K in 9 ps and then to 100 K, and relaxed it. r²SCAN at 500 eV (PAW, Γ point, dipole correction) then relaxed it for up to 12 steps, towards 0.12 eV/Å. Atoms tagged 0 stayed where the potentials put them, and those tagged 2 moved as one body. The undoped stacks' and crystalline oxides' values were calculated beforehand in the DFT code, with the same PAW files. A threshold shift is the vacuum step of a blank, which is the same stack with a layer of HfO₂, less this stack's.", "check_against_measurements": "This method missed its check: for six elements, differences between mean shifts were 0.32 V off, where 0.25 was allowed and predicting no change gives 0.44. That supports a large change's direction, and not its size. The other quantities are unchecked. No measured shift was compared for Ga. No measured shift was compared for Ge.", "limits": "There is no silicon channel, gate metal or fixed charge, and the layer was put at the interface by hand. The potentials have no explicit long-range electrostatics. PET-MAD's energies favour large dipoles more than r²SCAN's do, so it probably exaggerates differences between layers. The slab's free faces can set its gap. The melt's height is fixed by an assumed volume for each oxide, which the added thickness mostly repeats.", "note": "This is one small glass. Its step scatters from glass to glass by 0.6 to 1.2 V, depending on the layer, so only the mean of many is a prediction. A state's shares are as the DFT code divides it among the atoms, and another division would give other shares.", "zero_of_the_shifts": "The blank only adds HfO₂ to HfO₂, which should shift nothing, yet its vacuum step lies 0.26 ± 0.05 V from that of the stack with no layer, for an unknown cause. So the zero of these shifts is unsure by about that much, and those from the blank were mostly more negative than the measured ones.", "threshold_shift_of_all_cells_V": {"mean": 0.175, "standard_error": 0.072, "cells": 128, "mean_from_the_stack_with_no_layer": 0.44}, "r2SCAN": {"vacuum_step_hafnia_less_silica_eV": -0.984, "slab_gap_eV": 3.549, "highest_filled_state_shares": {"O": 0.96, "Si": 0.0, "Hf": 0.04, "Ge": 0.0, "Ga": 0.0}, "lowest_empty_state_shares": {"O": 0.59, "Si": 0.05, "Hf": 0.13, "Ge": 0.05, "Ga": 0.18}, "threshold_shift_V": -0.161, "largest_force_left_eV_per_angstrom": 0.093, "dopants": {"Ga": {"effective_coordination_number": 4.31, "oxygen_bond_angstrom": 1.869, "share_of_its_oxygens_on_Si": 0.38, "share_of_its_oxygens_on_Hf": 0.67}, "Ge": {"effective_coordination_number": 3.96, "oxygen_bond_angstrom": 1.744, "share_of_its_oxygens_on_Si": 0.62, "share_of_its_oxygens_on_Hf": 0.25}}, "Si_O_Si_bridges": 40, "oxygens_on_one_Si": 16, "O_O_bonds": 0}, "structure_from_the_learned_potentials": {"cell_angstrom": [10.5, 10.5, 29.0], "elements": "O O O O O O O O O Si O O Si Si O Si Si Si O O O O O O O Si O O O O O Si O O O O O O O O O O Si Si Si O Si O O O Si O O O Si Si O O Si Si Si O Si O Si Si O O Si O Si Si O Hf O O Hf Hf Hf O O Hf Hf O O O O Hf O O O O Hf Hf Hf Hf Hf O O O O Hf Hf O O O Hf O Hf O O O Hf Hf O O Hf O O Hf O Hf O O O Hf Hf O O O O O O Hf O O O O O O O O O O Ge O Ga O O Ga O O O O Ga Ga O O O O O O Ga Ge Ga", "tags": "011011101101010001010010001001110010000111001101111111010001000001001111211122121221111211221111112221122222122211212222221212211111221222121111111111111111111111111", "positions_angstrom": [[2.528, 2.356, 7.971], [3.374, 8.913, 10.495], [9.502, 1.074, 10.454], [9.384, 2.866, 5.698], [2.928, 3.631, 12.553], [0.728, 4.774, 12.01], [3.881, 6.667, 15.033], [5.701, 1.542, 8.356], [4.511, 1.827, 10.814], [1.97, 8.259, 10.034], [9.777, 0.232, 5.968], [1.671, 7.114, 11.146], [1.121, 2.605, 8.745], [1.237, 0.881, 13.263], [4.651, 5.591, 5.429], [5.046, 5.304, 8.583], [5.757, 1.38, 6.744], [9.844, 10.006, 9.957], [10.267, 6.33, 7.784], [8.403, 3.225, 12.085], [6.161, 8.542, 8.086], [0.676, 4.146, 8.589], [7.712, 7.124, 9.609], [8.3, 8.687, 6.417], [2.06, 7.514, 8.569], [2.782, 2.344, 6.353], [4.811, 10.158, 12.38], [6.246, 7.569, 5.643], [6.214, 5.723, 7.551], [8.967, 9.148, 11.055], [0.898, 9.499, 10.046], [0.783, 6.385, 12.274], [2.756, 3.814, 5.665], [6.211, 10.37, 6.269], [7.033, 1.969, 10.411], [10.495, 1.789, 7.904], [9.468, 9.701, 8.423], [2.093, 6.323, 6.26], [4.251, 1.66, 6.13], [5.995, 8.781, 10.632], [1.412, 2.584, 10.404], [4.644, 7.518, 12.463], [6.706, 8.83, 6.589], [8.045, 3.649, 6.285], [4.646, 8.82, 11.492], [8.072, 0.72, 12.628], [3.29, 5.213, 6.247], [2.298, 8.879, 14.666], [0.264, 10.262, 12.745], [5.031, 6.598, 9.56], [4.216, 1.142, 12.255], [5.437, 3.955, 9.452], [2.067, 2.2, 18.251], [9.802, 6.946, 12.27], [1.117, 7.121, 7.298], [8.283, 1.751, 11.365], [1.428, 1.684, 5.704], [7.371, 4.934, 5.457], [9.78, 4.975, 8.55], [1.502, 3.379, 11.823], [6.162, 5.963, 5.946], [6.855, 2.518, 6.308], [9.676, 9.382, 6.852], [8.59, 4.231, 7.725], [10.389, 1.69, 6.272], [6.259, 7.715, 9.448], [3.717, 4.89, 7.777], [0.492, 8.458, 6.607], [7.753, 4.41, 12.992], [9.358, 5.113, 10.073], [5.625, 2.364, 9.737], [2.338, 7.282, 14.901], [3.539, 9.015, 23.571], [3.691, 6.866, 17.562], [7.133, 2.488, 18.585], [10.238, 5.479, 19.564], [1.79, 2.614, 23.141], [1.79, 7.863, 23.139], [6.417, 4.353, 18.227], [7.042, 6.574, 23.508], [10.188, 5.126, 16.307], [3.539, 5.199, 22.041], [5.29, 7.862, 23.14], [9.564, 2.379, 15.774], [7.223, 3.677, 16.335], [1.471, 6.518, 13.78], [4.826, 5.298, 17.424], [0.043, 10.449, 22.04], [7.624, 9.258, 16.905], [9.744, 7.802, 18.36], [0.038, 3.765, 23.565], [5.288, 9.329, 21.752], [0.443, 6.15, 17.853], [5.627, 1.52, 19.472], [5.295, 8.912, 19.297], [0.091, 3.599, 14.869], [3.176, 3.607, 17.429], [7.357, 6.555, 15.162], [0.041, 6.575, 23.507], [3.541, 1.325, 23.514], [1.79, 4.078, 21.749], [5.628, 6.789, 13.957], [5.706, 10.01, 16.171], [8.792, 9.333, 21.748], [1.792, 1.352, 21.559], [8.793, 6.604, 21.553], [8.79, 2.612, 23.134], [0.041, 9.016, 23.565], [8.739, 9.698, 18.85], [7.037, 3.763, 23.56], [5.286, 1.35, 21.553], [7.041, 1.323, 23.504], [8.434, 6.542, 19.48], [1.819, 0.499, 19.17], [5.29, 6.601, 21.556], [9.07, 0.749, 17.85], [5.288, 2.613, 23.134], [8.789, 4.082, 21.746], [8.795, 1.353, 21.552], [0.039, 5.198, 22.039], [1.792, 6.6, 21.556], [7.04, 10.447, 22.038], [1.854, 7.132, 16.478], [3.54, 3.766, 23.567], [0.051, 10.285, 19.831], [7.039, 5.198, 22.039], [3.54, 10.448, 22.045], [8.938, 4.61, 14.128], [6.977, 5.178, 19.946], [3.696, 0.017, 19.9], [2.27, 5.269, 18.137], [5.378, 0.176, 18.066], [1.793, 9.327, 21.747], [8.791, 7.865, 23.136], [1.867, 9.952, 17.453], [3.54, 6.573, 23.511], [0.04, 1.324, 23.511], [5.287, 4.08, 21.745], [6.79, 1.21, 15.692], [7.04, 9.014, 23.564], [4.724, 1.976, 13.569], [3.964, 0.296, 15.697], [2.026, 3.678, 15.493], [7.002, 0.001, 19.939], [2.352, 10.227, 15.812], [4.993, 8.359, 17.266], [8.568, 6.442, 11.011], [8.988, 8.854, 14.141], [0.647, 2.451, 13.012], [8.132, 1.919, 16.874], [6.354, 4.132, 13.797], [3.836, 7.566, 19.367], [7.153, 8.098, 19.397], [7.297, 5.817, 12.302], [7.846, 8.318, 15.39], [8.296, 5.176, 15.922], [4.44, 3.234, 15.785], [1.444, 0.932, 14.876], [2.603, 0.904, 12.432], [6.058, 8.627, 14.627], [4.634, 3.164, 18.808], [7.943, 5.688, 17.704], [3.362, 3.135, 14.269], [9.075, 9.766, 12.708], [6.038, 2.742, 14.989]]}, "structure_after_r2SCAN": {"cell_angstrom": [10.5, 10.5, 29.0], "elements": "O O O O O O O O O Si O O Si Si O Si Si Si O O O O O O O Si O O O O O Si O O O O O O O O O O Si Si Si O Si O O O Si O O O Si Si O O Si Si Si O Si O Si Si O O Si O Si Si O Hf O O Hf Hf Hf O O Hf Hf O O O O Hf O O O O Hf Hf Hf Hf Hf O O O O Hf Hf O O O Hf O Hf O O O Hf Hf O O Hf O O Hf O Hf O O O Hf Hf O O O O O O Hf O O O O O O O O O O Ge O Ga O O Ga O O O O Ga Ga O O O O O O Ga Ge Ga", "tags": "011011101101010001010010001001110010000111001101111111010001000001001111211122121221111211221111112221122222122211212222221212211111221222121111111111111111111111111", "positions_angstrom": [[2.528, 2.356, 7.971], [3.385, 8.856, 10.496], [9.489, 1.009, 10.415], [9.384, 2.866, 5.698], [2.921, 3.565, 12.53], [0.738, 4.686, 11.826], [3.929, 6.424, 14.872], [5.701, 1.542, 8.356], [4.469, 1.76, 10.736], [1.972, 8.235, 10.035], [9.777, 0.232, 5.968], [1.621, 7.096, 11.13], [1.121, 2.605, 8.745], [1.271, 0.79, 13.173], [4.651, 5.591, 5.429], [5.046, 5.304, 8.583], [5.757, 1.38, 6.744], [9.86, 9.954, 9.951], [10.267, 6.33, 7.784], [8.458, 3.146, 11.978], [6.161, 8.542, 8.086], [0.676, 4.146, 8.589], [7.727, 7.101, 9.584], [8.3, 8.687, 6.417], [2.06, 7.514, 8.569], [2.782, 2.344, 6.353], [4.823, 10.068, 12.359], [6.246, 7.569, 5.643], [6.214, 5.723, 7.551], [8.997, 9.056, 11.032], [0.918, 9.481, 10.022], [0.764, 6.266, 12.209], [2.756, 3.814, 5.665], [6.211, 10.37, 6.269], [6.981, 1.897, 10.438], [10.495, 1.789, 7.904], [9.468, 9.701, 8.423], [2.093, 6.323, 6.26], [4.251, 1.66, 6.13], [6.021, 8.742, 10.628], [1.417, 2.491, 10.371], [4.664, 7.391, 12.389], [6.706, 8.83, 6.589], [8.045, 3.649, 6.285], [4.664, 8.728, 11.477], [8.092, 0.641, 12.592], [3.29, 5.213, 6.247], [2.286, 8.632, 14.486], [0.286, 10.195, 12.638], [5.036, 6.596, 9.552], [4.227, 1.042, 12.165], [5.432, 3.95, 9.46], [2.106, 1.897, 18.152], [9.78, 6.829, 12.296], [1.117, 7.121, 7.298], [8.277, 1.666, 11.322], [1.428, 1.684, 5.704], [7.371, 4.934, 5.457], [9.78, 4.975, 8.55], [1.518, 3.298, 11.776], [6.162, 5.963, 5.946], [6.855, 2.518, 6.308], [9.676, 9.382, 6.852], [8.59, 4.231, 7.725], [10.389, 1.69, 6.272], [6.277, 7.697, 9.431], [3.717, 4.89, 7.777], [0.492, 8.458, 6.607], [7.791, 4.281, 12.92], [9.335, 5.1, 10.059], [5.609, 2.351, 9.732], [2.386, 7.046, 14.768], [3.57, 8.52, 23.362], [3.76, 6.553, 17.351], [7.146, 2.108, 18.368], [10.25, 5.088, 19.354], [1.821, 2.119, 22.931], [1.822, 7.368, 22.929], [6.44, 3.988, 18.04], [7.073, 6.079, 23.298], [10.211, 4.927, 16.223], [3.57, 4.704, 21.831], [5.321, 7.367, 22.93], [9.644, 2.163, 15.69], [7.295, 3.388, 16.165], [1.482, 6.261, 13.696], [4.864, 4.968, 17.268], [0.075, 9.954, 21.83], [7.647, 8.961, 16.796], [9.772, 7.47, 18.222], [0.069, 3.27, 23.355], [5.32, 8.834, 21.542], [0.528, 5.89, 17.761], [5.639, 1.158, 19.292], [5.351, 8.579, 19.045], [0.149, 3.425, 14.825], [3.211, 3.312, 17.351], [7.416, 6.327, 15.023], [0.072, 6.08, 23.298], [3.572, 0.83, 23.304], [1.822, 3.583, 21.54], [5.704, 6.548, 13.79], [5.764, 9.745, 15.97], [8.824, 8.838, 21.538], [1.823, 0.857, 21.35], [8.824, 6.109, 21.343], [8.821, 2.117, 22.924], [0.072, 8.521, 23.355], [8.774, 9.366, 18.677], [7.068, 3.268, 23.351], [5.318, 0.855, 21.344], [7.072, 0.828, 23.294], [8.442, 6.178, 19.304], [1.855, 0.166, 19.021], [5.321, 6.106, 21.346], [9.16, 0.418, 17.683], [5.32, 2.118, 22.925], [8.821, 3.586, 21.536], [8.827, 0.858, 21.342], [0.071, 4.703, 21.829], [1.824, 6.105, 21.346], [7.072, 9.952, 21.829], [1.914, 6.874, 16.335], [3.571, 3.271, 23.357], [0.106, 9.868, 19.642], [7.07, 4.703, 21.829], [3.571, 9.953, 21.835], [8.998, 4.426, 14.03], [7.05, 4.741, 19.755], [3.731, -0.37, 19.692], [2.342, 4.992, 18.024], [5.376, -0.122, 17.845], [1.824, 8.832, 21.538], [8.823, 7.37, 22.926], [1.933, 9.691, 17.26], [3.571, 6.078, 23.301], [0.072, 0.829, 23.301], [5.319, 3.584, 21.535], [6.859, 0.931, 15.51], [7.072, 8.519, 23.354], [4.767, 1.896, 13.441], [4.03, -0.022, 15.439], [2.082, 3.498, 15.433], [7.015, -0.375, 19.716], [2.401, 9.98, 15.625], [5.063, 8.04, 17.034], [8.554, 6.416, 11.002], [9.08, 8.844, 14.15], [0.671, 2.355, 12.947], [8.202, 1.595, 16.73], [6.398, 3.96, 13.713], [3.891, 7.256, 19.147], [7.177, 7.727, 19.242], [7.285, 5.704, 12.262], [7.922, 8.067, 15.256], [8.322, 4.938, 15.804], [4.497, 2.918, 15.724], [1.513, 0.76, 14.772], [2.62, 0.817, 12.328], [6.181, 8.391, 14.425], [4.683, 2.84, 18.686], [7.875, 5.416, 17.533], [3.428, 3.029, 14.206], [9.106, 9.693, 12.681], [6.095, 2.5, 14.866]]}, "run_times": ["melt and quench of 2 cells with the learned potential PET-MAD, 64 runs (165 atoms): 2,608 to 5,691 s each on 4 vCPUs (AMD EPYC, Intel Xeon).", "r²SCAN relaxation, 128 runs (165 atoms): 103 to 816 s each on 16 vCPUs (AMD EPYC, Intel Xeon).", "HSE06 single point, 4 runs (165 atoms): 396 to 759 s each on 16 vCPUs (AMD EPYC)."]}